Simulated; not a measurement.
{"formula": "Y6C2PS3", "space_group": "C2/m", "property": "plasma frequency and Fermi velocity", "method": {"name": "r²SCAN", "program": "The DFT code and BoltzTraP2 26.3.1", "known_error": "In our tests on 28 metals, its plasma frequencies missed the measured ones by 13% in the median and were mostly too high, most of all in the magnets Fe and FeSn, at 1.7 and 2.6 times the measured."}, "notes": ["BoltzTraP2 interpolated the bands from 249 irreducible k-points. The sums over the Fermi surface are at 300 K, without spin–orbit coupling. The plasma frequency is Drude's, unscreened. All electrons are taken to have one mean free path λ, which isn't calculated. Correlations that make electrons heavier are left out."], "values": {"plasma_frequency_eV": 3.19, "rms_fermi_velocity_1e5_m_per_s": 6.86, "resistivity_times_mean_free_path_1e-16_ohm_m2": 33.8, "lowest_plasma_frequency_eV": 2.98, "highest_plasma_frequency_eV": 3.38, "resistivity_times_mean_free_path_along_best_axis_1e-16_ohm_m2": 30.1, "resistivity_times_mean_free_path_along_worst_axis_1e-16_ohm_m2": 38.2}, "structure": {"cell": {"a": 6.604, "b": 11.436, "c": 6.751, "beta": 109.11}, "sites": [["Y", "4i", 0.2818, 0, 0.7807], ["Y", "8j", 0.2486, 0.3222, 0.7798], ["C", "4g", 0, 0.333, 0], ["P", "2a", 0, 0, 0], ["S", "2d", 0, 0.5, 0.5], ["S", "4h", 0, 0.1618, 0.5]], "relaxed_in": "r²SCAN", "starting_structure": "a calculated one from the Alexandria database"}, "ground_state": {"method": "r²SCAN", "program": "dft", "energy_above_hull_meV_per_atom": 9, "magnetic_order": "none"}, "notes_on_the_results": {"notes": ["The plasma frequency is 3.38 eV normal to the bc plane, 3.20 along b and 2.98 along c, with a root mean square of 3.19. On their own k-mesh, these sums have 0.17 states per eV and atom at the Fermi level.", "The resistivity times λ is 30.1 × 10⁻¹⁶ Ω m² at 3° from the normal to the bc plane, 34.0 along b and 38.2 at 3° from c, with a harmonic mean of 33.8."]}, "run_times": {"this_property": ["r²SCAN single point with band energies, 3 runs (12 atoms, 192 k-points): from 12 s (bands at 94 k-points) to 18 s (bands at 320 k-points) on 16 vCPUs, summing to 42 s.", "BoltzTraP2, band interpolation and Boltzmann transport, 2 runs (12 atoms, 3 bands): 3 s (94 irreducible k-points) and 3 s (249 irreducible k-points) on 4 vCPUs (AMD EPYC).", "Together these used 12 vCPU-minutes."]}}